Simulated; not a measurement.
{"formula": "Mn2FeGaO6", "space_group": "P1", "property": "dielectric response", "method": {"name": "r²SCAN+U (U = 1.7 eV on Mn and 2.5 eV on Fe) finite displacements for the vibrations and the Born charges, by forces and Berry phases, and HSE06 perturbation theory for the electronic permittivity, at 0 K, in its magnetic order", "program": "dft", "known_error": "In our tests of this method on magnetic insulators in which HSE06 gave a value, most of them with a U, the electronic permittivity was typically 5% from the measured one (12 crystals, whose mean errors reached 10%), and the static one typically 7% (15, many measured at room temperature, whose mean errors reached 21%)."}, "notes": ["Perturbation theory here doesn't take r²SCAN with spin, so the electronic permittivity is HSE06's, on the same structure.", "The indices and the reflectance, at normal incidence, hold well below the gap and above the vibrations, and the polarisability is by Clausius and Mossotti's relation. A single permittivity is a mean over directions, and the single index and the reflectance follow from the mean electronic permittivity. The principal indices are listed lowest first, and the birefringence is their spread.", "Tensors have x along a and y in the plane of a and b, and a Born tensor is that of the atom at its site's listed position, with a row for each direction of the field. An element's sites are numbered in the structure's order.", "The listed frequencies are harmonic, at Γ and transverse, with each degenerate set given once. Stability away from Γ wasn't calculated.", "The static permittivity is for a cell that keeps its shape, so it leaves out any part from a piezoelectric strain.", "The remaining notes are on the crystal's structure and ground state.", "In our tests on oxides, the gap in r²SCAN with a U missed measured ones by 0.5 eV on average, and was about as often too wide as too narrow.", "r²SCAN+U can choose the wrong magnetic order, or give one to a crystal that really has none."], "caution": "Some of these results are doubtful; see the notes after them.", "structure": {"cell": {"a": 5.02, "b": 5.072, "c": 5.347, "alpha": 64.99, "beta": 62.2, "gamma": 60.46}, "sites": [["Mn", "1a", 0, 0, 0], ["Mn", "1a", 0.4987, 0.4999, 0.4978], ["Fe", "1a", 0.7085, 0.7131, 0.8799], ["Ga", "1a", 0.1969, 0.2099, 0.3847], ["O", "1a", 0.1105, 0.4174, 0.685], ["O", "1a", 0.2822, 0.9218, 0.191], ["O", "1a", 0.3997, 0.7957, 0.7041], ["O", "1a", 0.592, 0.2897, 0.208], ["O", "1a", 0.807, 0.0916, 0.7152], ["O", "1a", 0.8877, 0.5823, 0.2224]], "relaxed_in": "r²SCAN+U (U = 1.7 eV on Mn and 2.5 eV on Fe)", "starting_structure": "a calculated one from the Alexandria database"}, "values": {"static_permittivity": 15.9, "electronic_permittivity": 5.59, "ionic_permittivity": 10.3, "refractive_index": 2.36, "principal_refractive_indices": [2.25, 2.388, 2.451], "birefringence": 0.201, "reflectance_below_the_gap": 0.164, "electronic_polarisability_Å3_per_formula_unit": 14.6, "static_permittivity_tensor": [[16.3, -0.5, -0.1], [-0.5, 14.1, -0.9], [-0.1, -0.9, 17.3]], "electronic_permittivity_tensor": [[5.99, -0.06, -0.04], [-0.06, 5.3, 0.31], [-0.04, 0.31, 5.48]], "born_charges_e": [{"site": "Mn1", "mean": 3.23, "tensor": [[3.72, 0.09, 0.09], [-0.48, 2.82, 0.23], [-0.08, 0.67, 3.16]]}, {"site": "Mn2", "mean": 3.27, "tensor": [[3.63, -0.14, -0.07], [0.28, 2.79, 0.21], [-0.16, 0.78, 3.38]]}, {"site": "Fe", "mean": 3.73, "tensor": [[4.22, -0.17, -0.7], [-0.28, 3.6, 0.09], [0.14, 0.39, 3.37]]}, {"site": "Ga", "mean": 3.49, "tensor": [[3.66, -0.1, 0.5], [0.37, 3.36, 0.02], [-0.09, 0.16, 3.45]]}, {"site": "O1", "mean": -2.44, "tensor": [[-2.89, 0.41, 0.83], [-0.04, -2.21, -0.43], [1.33, -0.65, -2.22]]}, {"site": "O2", "mean": -2.31, "tensor": [[-2.83, 0.05, -0.56], [0.32, -1.91, -0.29], [-1.03, -0.61, -2.17]]}, {"site": "O3", "mean": -2.29, "tensor": [[-2.32, 0.18, -0.58], [0.09, -2.3, -0.52], [-0.6, -0.63, -2.24]]}, {"site": "O4", "mean": -2.21, "tensor": [[-1.86, -0.08, 0.49], [0, -2.55, -0.54], [0.55, -0.5, -2.21]]}, {"site": "O5", "mean": -2.26, "tensor": [[-2.69, -0.72, -0.29], [-0.27, -1.9, 0.64], [-0.29, 0.24, -2.18]]}, {"site": "O6", "mean": -2.23, "tensor": [[-2.64, 0.48, 0.28], [0.01, -1.71, 0.59], [0.23, 0.16, -2.35]]}], "infrared_active_frequencies_cm-1": [163, 192, 212, 219, 239, 247, 278, 286, 289, 296, 311, 323, 343, 355, 388, 408, 419, 448, 470, 491, 516, 525, 545, 554, 599, 622, 645], "permittivity_that_each_adds": [0.27, 0.81, 0.33, 0.23, 0.35, 0.03, 0.29, 1.25, 0.07, 0.72, 0.11, 0.08, 0.57, 0.83, 0.15, 0.39, 0.05, 0.83, 0.88, 0.79, 0.62, 0.54, 0.01, 0.02, 0.01, 0.02, 0.04], "other_optical_frequencies_cm-1": [], "highest_polar_longitudinal_frequency_cm-1": 727}, "ground_state": {"method": "r²SCAN+U", "program": "dft", "energy_above_hull_meV_per_atom": 43, "magnetic_order": "ferrimagnetic"}, "notes_on_the_results": {"notes": ["Of the 10.3 that the ions add to the mean permittivity, 1.25 comes from the vibration at 286 cm⁻¹ (kinetic energy 50% O, 31% Mn and 19% Ga), 0.88 from that at 470 cm⁻¹ (76% O and 21% Mn) and 0.83 from that at 448 cm⁻¹ (80% O). The lowest vibration that adds 0.1 or more is at 163 cm⁻¹ (47% Ga, 24% Mn, 17% Fe and 11% O), and adds 0.27. The polar vibrations' mean frequency, weighted by what each adds and taken over inverse squares, is 303 cm⁻¹.", "The lowest optical vibration's kinetic energy is 47% Ga, 24% Mn, 17% Fe and 11% O, and the highest one's 98% O.", "Where the gap without exact exchange is narrow or closed, as it is here, HSE06's electronic permittivity can be far off.", "For comparison, the crystal was relaxed again and calculated wholly in PBEsol, with a U of 3.5 eV on Fe and 3.9 eV on Mn. Its volume there is 0.2% larger. Its gap on the k-mesh is then 0.38 eV. That gives a mean electronic permittivity of 8.80 and a static one of 19.2, with the lowest vibration at 160 cm⁻¹. That relaxation, and any run in PBEsol with phonons or Berry phases, count in this record's times, but not in its values."]}, "run_times": {"this_property": ["r²SCAN+U finite-difference Γ-point phonons with their ground state (10 atoms, 448 k-points, spin-polarised): 12 min on 16 vCPUs (AMD EPYC).", "r²SCAN+U single point with Berry-phase polarisation, 61 runs (10 atoms, 448 k-points, spin-polarised): 14 to 52 s each on 16 vCPUs, summing to 24 min.", "HSE06 single point (10 atoms, 100 k-points, spin-polarised): 2.8 min on 16 vCPUs (AMD EPYC).", "HSE06 DFPT permittivity and Born charges with their ground state (10 atoms, 100 k-points, further k-points of its own for the field's response, spin-polarised): 8.2 min on 32 vCPUs (Intel Xeon).", "PBEsol+U single point, 4 runs (10 atoms, spin-polarised): from 8 s (48 k-points, light settings) to 24 s (100 k-points) on 4 vCPUs (Intel Xeon), summing to 54 s.", "PBEsol+U single point, 2 runs (10 atoms, spin-polarised): 16 s (384 k-points) and 24 s (448 k-points) on 16 vCPUs.", "PBEsol+U search for the lowest filling of the orbitals, 2 runs (10 atoms, 3×3×3 k-mesh, spin-polarised, light settings): 9 to 11 s each on 4 vCPUs (Intel Xeon).", "PBEsol+U relaxation (10 atoms, 180 k-points, spin-polarised, 6 steps): 12 s on 16 vCPUs (AMD EPYC).", "PBEsol+U single point with band energies, 3 runs (10 atoms, 448 k-points, spin-polarised): from 11 s (bands at 46 k-points) to 21 s (bands at 656 k-points) on 16 vCPUs, summing to 52 s.", "PBEsol+U DFPT Γ-point phonons, permittivity and Born charges with their ground state (10 atoms, 448 k-points, further k-points of its own for the field's response, spin-polarised): 3.0 min on 16 vCPUs (AMD EPYC).", "Together these used 16 vCPU-hours."]}}